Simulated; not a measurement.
{"formula": "Ag2TeS3", "space_group": "Cc", "property": "vacancy", "of": {"defect": "Te vacancy", "ends_as": "S on Te's site beside a vacancy of S", "charge": 0}, "method": {"name": "r²SCAN supercell, relaxed in a fixed cell", "program": "dft", "known_error": "In 25 pure metals the vacancy's energy was 0.3 eV from the measured one on average and up to 1.1 eV off, and five vacancies other than O's in compounds with a gap were 0.2 to 1.1 eV too low; no alloy or metallic compound was checked, and of magnetic compounds only two oxides, whose O vacancies were 0.3 and 0.9 eV too high."}, "notes": ["It is in a supercell of 60 atoms that repeats every 11.5 Å.", "In the compound the chemical potential of Te is at most its element's, and wherever it is lower, the vacancy costs less by as much.", "Only the neutral defect was calculated, though in a crystal with a gap a charged one may cost less.", "The values leave out spin–orbit coupling.", "The remaining notes are on the crystal's structure and ground state.", "r²SCAN puts Cu's and Ag's filled d levels too high, so such a compound's gap is typically 0.6 to 1.1 eV too narrow, and can close."], "caution": "Some of these results are doubtful; see the notes after them.", "values": {"formation_energy_with_its_atom_put_in_its_element_eV": 1.0, "element_as": "trigonal Te (space group P3_121)", "change_of_net_moment_muB": 0.0}, "structure": {"cell": {"a": 6.832, "b": 11.562, "c": 7.987, "beta": 115.79}, "sites": [["Ag", "4a", 0, 0.0499, 0], ["Ag", "4a", 0.004, 0.2808, 0.455], ["Te", "4a", 0.0149, 0.3954, 0.9857], ["S", "4a", 0.2308, 0.2287, 0.1007], ["S", "4a", 0.2598, 0.4601, 0.6801], ["S", "4a", 0.281, 0.128, 0.6375]], "relaxed_in": "r²SCAN", "starting_structure": "a measured one from the Crystallography Open Database"}, "ground_state": {"method": "r²SCAN", "program": "dft", "energy_above_hull_meV_per_atom": 0, "magnetic_order": "none"}, "notes_on_the_results": {"notes": ["With no atom moved, it would take 4.71 eV in a run without spin, and perhaps far less with spin.", "Relaxing moves the nearest atoms: 3 S by 0.21 to 1.90 Å inwards. One S atom moves into the empty site and leaves its own, so the defect is an antisite beside a vacancy of S. The distances that shorten by 0.4 Å or more, to under 3.6 Å, are 2 S–S from 3.63 to 2.08 Å, 1 Ag–Ag from 3.84 to 3.15 Å, 1 Ag–Te from 3.72 to 3.25 Å, 1 Ag–Ag from 3.79 to 3.34 Å, 1 Ag–S from 3.82 to 3.39 Å, 1 Ag–S from 4.37 to 3.58 Å and 1 more, which may include new bonds.", "The crystal's gap in r²SCAN is 1.58 eV, and the vacancy leaves 2.0 electrons in it, about 0.4 eV above the valence band.", "A learned potential (PET-OMat) gave DFT its first guess. It also pushed the atoms around this vacancy to look for other minima, and the lowest that it reached in that way led DFT to the form that counts. Such a search can miss a still lower one. Six further starting structures for DFT had a new bond between two of the vacancy's anions, or one anion moved into the empty site. Those gave no clearly lower form. Also relaxed: the same site from the undistorted crystal, 0.06 eV higher (its largest move is S's 2.18 Å and its shortest new contact is S–S at 2.06 Å); the same site from its first guess, 0.23 eV higher (its largest move is S's 1.84 Å and its shortest new contact is S–S at 2.08 Å); the same site from a starting structure with an anion in the empty site, 0.29 eV higher (its largest move is S's 2.08 Å, its shortest new contact is S–S at 2.07 Å and its highest filled level lies about 0.5 eV above the valence band)."]}, "run_times": {"this_property": ["The learned potential PET-OMat, relaxations of a supercell with a vacancy (59 atoms, 1 defect position): 50 s on 16 vCPUs (AMD EPYC).", "r²SCAN relaxation in a fixed cell, 10 runs (6 k-points): from 32 s (59 atoms, 9 steps) to 3.0 min (59 atoms, 18 steps) on 16 vCPUs, summing to 18 min.", "r²SCAN single point, 21 runs (59 atoms): from 21 s to 96 s (both of those: 6 k-points, spin-polarised) on 16 vCPUs, summing to 19 min.", "r²SCAN single point, 2 runs (12 atoms): 14 s (30 k-points) and 29 s (90 k-points) on 4 vCPUs (Intel Xeon).", "Together these used 10 vCPU-hours.", "Its runs, timed or not, include those on the perfect crystal, but not any shared ones behind its element's energy."]}}